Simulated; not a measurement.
{"formula": "BaZnOS", "space_group": "Cmcm", "property": "vacancy", "of": {"defect": "S vacancy", "charge": 0}, "method": {"name": "r²SCAN supercell, relaxed in a fixed cell", "program": "dft", "known_error": "In 25 pure metals the vacancy's energy was 0.3 eV from the measured one on average and up to 1.1 eV off, and five vacancies other than O's in compounds with a gap were 0.2 to 1.1 eV too low; no alloy or metallic compound was checked, and of magnetic compounds only two oxides, whose O vacancies were 0.3 and 0.9 eV too high."}, "notes": ["It is in a supercell of 64 atoms that repeats every 10.0 Å.", "In the compound the chemical potential of S is at most its element's, and wherever it is lower, the vacancy costs less by as much.", "Only the neutral defect was calculated, though in a crystal with a gap a charged one may cost less.", "The remaining notes are on the crystal's structure and ground state.", "The gap in r²SCAN is typically 20 to 30% too narrow, by our tests."], "values": {"formation_energy_with_its_atom_put_in_its_element_eV": 3.92, "the_same_with_no_atom_moved_eV": 4.23, "element_as": "orthorhombic S₈ (space group Fddd)", "change_of_net_moment_muB": 0.0}, "structure": {"cell": {"a": 3.954, "b": 12.904, "c": 6.124}, "sites": [["Ba", "4c", 0, 0.3926, 0.25], ["Zn", "4c", 0, 0.0971, 0.25], ["O", "4a", 0, 0, 0], ["S", "4c", 0, 0.6918, 0.25]], "relaxed_in": "r²SCAN", "starting_structure": "a measured one from the Crystallography Open Database"}, "ground_state": {"method": "r²SCAN", "program": "dft", "energy_above_hull_meV_per_atom": 0, "magnetic_order": "none"}, "notes_on_the_results": {"notes": ["Relaxing moves the nearest atoms: 2 Zn by 0.36 Å inwards. The only distance that shortens by 0.4 Å or more, to under 3.6 Å, is Zn–Zn, from 3.95 to 3.13 Å.", "The crystal's gap in r²SCAN is 2.69 eV, and the vacancy leaves 2.0 electrons in it, about 0.5 eV above the valence band.", "A learned potential (PET-OMat) gave DFT its first guess, and found no other low minimum by pushing the atoms around this vacancy. From the undistorted crystal, DFT reached the same energy."]}, "run_times": {"this_property": ["The learned potential PET-OMat, relaxations of a supercell with a vacancy (63 atoms, 1 defect position): 37 s on 16 vCPUs (AMD EPYC).", "r²SCAN relaxation in a fixed cell, 3 runs (8 k-points): from 25 s (64 atoms, 5 steps) to 31 s (63 atoms, 7 steps) on 16 vCPUs (AMD EPYC), summing to 84 s.", "r²SCAN single point, 5 runs (63 atoms): from 23 s (16 k-points) to 38 s (8 k-points, spin-polarised) on 16 vCPUs (AMD EPYC), summing to 2.4 min.", "r²SCAN single point, 3 runs: from 10 s (8 atoms, 64 k-points) to 47 s (63 atoms, 8 k-points) on 4 vCPUs (AMD EPYC), summing to 73 s.", "Together these used 76 vCPU-minutes.", "Its runs, timed or not, include those on the perfect crystal, but not any shared ones behind its element's energy."]}}